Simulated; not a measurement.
{"formula": "CaRhGaGe2", "space_group": "I-4m2", "property": "optical response and colour of a metal", "method": {"name": "r²SCAN", "program": "dft", "known_error": "In our tests on 21 metals, its reflectance near 633 nm missed the measured one by 4 percentage points in the median, but by 19 to 28 in copper, TiN and AuAl₂, and in an earlier test by 38 in VN."}, "notes": ["The spectrum is that of independent particles, without local fields or spin–orbit coupling. The free electrons' damping isn't calculated, but taken as 0.1 eV. The transitions between bands are smeared by 0.1 eV, and their lifetimes, which would smooth peaks and dips, are left out.", "A reflectance is a flat surface's at normal incidence, and the colour is that of its mirror reflection in daylight. They and ε are means over polarisations. The film is free-standing and has that mean ε, and the sunlight is AM1.5G. The sphere is far smaller than the wavelength, and a value for a range is a mean over photon energy.", "The lowest plasmon is taken as the first energy at which ε₁ rises through zero with an ε₂ under 2, or under 5 if that zero is sharp. The strongest peak of energy loss can lie far higher. Over 8 eV ε₁ often grazes zero, so the plasmon can be many eV wide, and another zero could have counted. Its energy hasn't been tested against measurement."], "structure": {"cell": {"a": 4.094, "c": 10.882}, "sites": [["Ca", "2a", 0, 0, 0], ["Rh", "2c", 0, 0.5, 0.25], ["Ga", "2d", 0, 0.5, 0.75], ["Ge", "4e", 0, 0, 0.3844]], "relaxed_in": "r²SCAN", "starting_structure": "a calculated one from the Alexandria database"}, "values": {"unscreened_plasma_energy_of_free_electrons_eV": 3.97, "least_unscreened_plasma_energy_over_polarisations_eV": 3.2, "polarisation_of_plasmon_and_onset": "across c", "lowest_plasmon_eV": 15.31, "interband_onset_eV": null, "reflectance_percent": {"450 nm": 50, "550 nm": 49, "633 nm": 50, "650 nm": 51}, "permittivity_at_633_nm": {"ε1": 1.7, "ε2": 17}, "interband_ε2": {"0.5 eV": 24, "0.75 eV": 27, "1 eV": 30, "1.25 eV": 27, "1.5 eV": 25, "2 eV": 17, "3 eV": 13, "5 eV": 9.3}, "colour_CIELAB": {"L*": 76, "a*": 1, "b*": -1, "C*": 1}, "sunlight_absorbed_by_an_opaque_piece_percent": 46, "daylight_through_a_10_nm_film_percent": 26, "width_of_hyperbolic_range_eV": 0.0, "absorption_of_a_small_sphere_in_water_um2_per_um3": {"400 to 700 nm": 15, "700 to 1350 nm": 5.7}, "mean_interband_ε2_from_800_to_2500_nm": 28}, "ground_state": {"method": "r²SCAN", "program": "dft", "energy_above_hull_meV_per_atom": 101, "magnetic_order": "none"}, "notes_on_the_results": {"notes": ["The free electrons' plasma energy is 3.97 eV (4.3 across c and 3.2 along c). The plasmon is given for light polarised across c, where the crystal conducts best. That polarisation's ε₁ first rises through zero at 0.86 eV, but with an ε₂ of 31 that is too damped to count as a plasmon. The lowest zero that is sharp, or has little loss, is the plasmon at 15.31 eV.", "Up to 8 eV, the mean ε₂ of the transitions between bands has a local peak of 31 at 1.0 eV. For light polarised across c, the ε₂ of the transitions between bands is already over 1 at 0.3 eV, the lowest energy that is looked at, so no onset is given. A clear window, in which it stays under 1 just above the plasmon, is looked for only where the plasmon lies under 5 eV.", "At 633 nm, by axis, ε is 6.0 + 16i across c and −6.9 + 21i along c. Depending on the polarisation, it reflects 45% across c and 62% along c, a contrast of 17 points.", "The absorption of a small sphere of it in water has no strong, clear peak between 0.5 and 5 eV, but rises to 55 μm² per μm³ by 5 eV. The sphere's plasmon needs ε₁ near −3.5 and a small ε₂.", "From 2.59 eV to 3.53 eV, ε₁ is negative for one polarisation and positive for another, and that is the widest of several such stretches. But to count as hyperbolic it has to be larger in size than ε₂ in both, and no such range is 0.05 eV wide. Within that stretch it comes nearest at 3.28 eV, where ε is −2.9 + 10i across c and 5.4 + 13i along c."]}, "run_times": {"this_property": ["r²SCAN single point with independent-particle optics (5 atoms, 800 k-points, 400-point k-mesh for the optics, 73 bands, k·p interpolation between the k-points): 90 s on 4 vCPUs (Intel Xeon)."]}}